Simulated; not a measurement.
{"formula": "Sc3Al", "space_group": "P6_3/mmc", "property": "vacancy", "of": {"defect": "Sc vacancy", "charge": 0}, "method": {"name": "r²SCAN supercell, relaxed in a fixed cell", "program": "dft", "known_error": "In 25 pure metals the vacancy's energy was 0.3 eV from the measured one on average and up to 1.1 eV off; no alloy or metallic compound was checked, and of magnetic compounds only two oxides, whose O vacancies were 0.3 and 0.9 eV too high."}, "notes": ["It is in a ferromagnetic supercell of 48 atoms that repeats every 10.2 Å.", "In the compound the chemical potential of Sc is at most its element's, and wherever it is lower, the vacancy costs less by as much.", "The remaining notes are on the crystal's structure and ground state.", "r²SCAN can give a metal moments that are too large, or that the real one lacks, and can choose the wrong order."], "caution": "The crystal's structure or ground state is in some doubt; see the notes after the results.", "structure": {"cell": {"a": 6.301, "c": 5.075}, "sites": [["Sc", "6h", 0.8287, 0.6574, 0.25], ["Al", "2c", "1/3", "2/3", 0.25]], "relaxed_in": "r²SCAN", "starting_structure": "a calculated one from the Materials Project"}, "values": {"formation_energy_with_its_atom_put_in_its_element_eV": 1.61, "the_same_with_no_atom_moved_eV": 2.01, "element_as": "hcp Sc (space group P6_3/mmc, ferromagnetic in r²SCAN, unlike the real metal; the moments lower that metal by about 40 meV per Sc atom)", "change_of_net_moment_muB": -2.6}, "ground_state": {"method": "r²SCAN", "program": "dft", "energy_above_hull_meV_per_atom": 0, "magnetic_order": "ferromagnetic"}, "notes_on_the_results": {"notes": ["Relaxing moves the nearest atoms: 8 Sc by between 0.22 Å inwards and 0.01 Å outwards; 4 Al by 0.11 Å outwards on average.", "A learned potential (PET-OMat) gave DFT its first guess, and found no other low minimum by pushing the atoms around this vacancy.", "The remaining notes are on the crystal's structure and ground state.", "Learned potentials relaxed some other structures of this formula and put them higher, and DFT didn't calculate them, so one may still be lower."]}, "run_times": {"this_property": ["The learned potential PET-OMat, relaxations of a supercell with a vacancy (47 atoms, 1 defect position): 22 s on 16 vCPUs (AMD EPYC).", "r²SCAN relaxation in a fixed cell, 2 runs (3×3×3 k-mesh, spin-polarised, 4 steps): 6 s (47 atoms) and 6 s (48 atoms) on one H100 GPU.", "r²SCAN single point, 2 runs (8 atoms, spin-polarised): 10 s (162 k-points) and 17 s (972 k-points) on 4 vCPUs.", "r²SCAN single point (47 atoms, 3×3×3 k-mesh, spin-polarised): 5 s on one H100 GPU.", "r²SCAN single point (47 atoms, 162 k-points, spin-polarised): 5.9 min on 16 vCPUs (Intel Xeon).", "Together these used 1.7 vCPU-hours and 16 s of an H100.", "Its runs, timed or not, include those on the perfect crystal, but not any shared ones behind its element's energy."]}}